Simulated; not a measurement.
{"formula": "PbSO3", "space_group": "P2_1/m", "property": "Seebeck coefficient against doping and temperature", "of": {"carriers": "holes"}, "method": {"name": "Boltzmann equation at a constant relaxation time, on r²SCAN's bands with spin–orbit coupling", "program": "The DFT code and BoltzTraP2 26.3.1", "known_error": "In our only tests with gaps over 1 eV in r²SCAN, on three oxides and TiCoSb, whose gaps reach 2.2 eV, it fell short of all 14 measured coefficients, typically by a third."}, "notes": ["BoltzTraP2 interpolated the bands from 251 k-points that symmetry leaves distinct, and misses further points near the edges by about 1 meV.", "Each mass is that of one parabolic band with as many holes and the same conductivity or Seebeck coefficient.", "The values without an axis are for grains of all orientations side by side. In so low a symmetry the axes are the conductivity's principal ones, which are found anew at each doping and temperature.", "While one sign of carrier conducts, the coefficient depends on how the relaxation time changes with energy, and not on its length. The second set of values has scattering in proportion to the density of states, which in doped crystals missed measurements by more, nearly always falling short, and sometimes had the wrong sign.", "Doping only moves the Fermi level in the static crystal's bands, which is crude at 10²¹ per cm³. Phonon drag and polarons are left out, and whether the crystal can be so doped or so heated isn't calculated.", "The remaining notes are on the crystal's structure and ground state.", "The gap in r²SCAN is typically 20 to 30% too narrow, by our tests.", "With spin–orbit coupling a gap in r²SCAN is usually too narrow, so it needn't be nearer the real one than the gap without."], "caution": "Some of these results are doubtful; see the notes after them.", "structure": {"cell": {"a": 4.514, "b": 5.345, "c": 6.351, "beta": 105.86}, "sites": [["Pb", "2e", 0.1439, 0.25, 0.2777], ["S", "2e", 0.412, 0.25, 0.8262], ["O", "2e", 0.7625, 0.25, 0.8665], ["O", "4f", 0.301, 0.0243, 0.6743]], "relaxed_in": "r²SCAN", "starting_structure": "a measured one from the Crystallography Open Database"}, "values": {"net_doping_per_cm3": [1e+18, 1e+19, 1e+20, 1e+21], "seebeck_coefficient_microvolt_per_K": {"300 K": [609, 411, 216, 62], "600 K": [687, 489, 292, 113], "900 K": [734, 536, 338, 152]}, "seebeck_coefficient_with_scattering_by_density_of_states_microvolt_per_K": {"300 K": [575, 378, 188, 43], "600 K": [652, 453, 257, 79], "900 K": [691, 493, 296, 106]}, "seebeck_coefficient_by_axis_microvolt_per_K": {"best conducting": {"300 K": [612, 414, 220, 63], "600 K": [691, 492, 296, 116], "900 K": [739, 541, 343, 157]}, "second": {"300 K": [601, 403, 210, 59], "600 K": [681, 482, 286, 109], "900 K": [727, 529, 332, 146]}, "third": {"300 K": [612, 413, 218, 61], "600 K": [686, 487, 290, 106], "900 K": [727, 528, 330, 140]}}, "conductivity_over_relaxation_time_1e18_per_ohm_m_s": {"300 K": [0.015, 0.15, 1.5, 17], "600 K": [0.016, 0.16, 1.6, 16], "900 K": [0.016, 0.16, 1.6, 16]}, "conductivity_over_relaxation_time_by_axis_1e18_per_ohm_m_s": {"best conducting": {"300 K": [0.025, 0.25, 2.6, 29], "600 K": [0.027, 0.27, 2.7, 29], "900 K": [0.028, 0.28, 2.8, 28]}, "second": {"300 K": [0.014, 0.14, 1.4, 15], "600 K": [0.014, 0.14, 1.4, 14], "900 K": [0.014, 0.14, 1.4, 14]}, "third": {"300 K": [0.0056, 0.057, 0.58, 6.4], "600 K": [0.006, 0.06, 0.61, 6.2], "900 K": [0.0059, 0.059, 0.59, 5.7]}}, "fermi_level_below_the_valence_band_top_eV": {"300 K": [-0.12, -0.06, 0.01, 0.16], "600 K": [-0.29, -0.17, -0.04, 0.15], "900 K": [-0.47, -0.3, -0.11, 0.12]}, "conductivity_mass_in_electron_masses": {"300 K": [1.9, 1.9, 1.8, 1.7], "600 K": [1.8, 1.8, 1.8, 1.7], "900 K": [1.8, 1.8, 1.8, 1.8]}, "seebeck_mass_in_electron_masses": {"300 K": [2.4, 2.4, 2.4, 2.1], "600 K": [2.2, 2.2, 2.2, 2.1], "900 K": [2.1, 2.1, 2.1, 2.1]}, "highest_power_factor_over_relaxation_time_1e10_W_per_m_K2_s": {"300 K": 8.3, "600 K": 21, "900 K": 36}, "doping_at_that_power_factor_per_cm3": {"300 K": 3e+20, "600 K": 6e+20, "900 K": 1e+21}, "seebeck_coefficient_at_that_power_factor_microvolt_per_K": {"300 K": 139, "600 K": 144, "900 K": 152}, "gap_of_these_bands_eV": 3.16}, "ground_state": {"method": "r²SCAN", "program": "dft", "energy_above_hull_meV_per_atom": 100, "magnetic_order": "none"}, "notes_on_the_results": {"notes": ["The bands have a gap of 3.16 eV, against a gap of 3.75 eV without spin–orbit coupling.", "Within 0.3 eV of their top, the valence bands have maxima at the zone-boundary point k = (0.5, 0, 0) (one valley). Here k is in the reciprocal axes of the conventional cell. Valleys with a barrier of under 15 meV between them count as one.", "The highest power factor is sought among the dopings of 10¹⁷ to 10²¹ per cm³ that give the coefficient the carriers' own sign, and leave the Fermi level within 0.5 eV of the gap. At 900 K it is still rising at one of those limits."]}, "run_times": {"this_property": ["r²SCAN+SOC single point with band energies, 2 runs (10 atoms, 60 k-points): 6 s (bands at 78 k-points) and 22 s (bands at 201 k-points) on 16 vCPUs.", "BoltzTraP2, band interpolation and Boltzmann transport (10 atoms, 4 bands, 251 irreducible k-points): 4 s on 4 vCPUs (AMD EPYC).", "BoltzTraP2, band interpolation and search for valleys (10 atoms, 4 bands, 251 irreducible k-points): 3 s on 4 vCPUs (AMD EPYC).", "Together these used 7.9 vCPU-minutes."]}}